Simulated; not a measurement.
{"formula": "Si2SeS3", "space_group": "Cm", "property": "pair of antisites", "of": {"defect": "S and Se on each other's sites", "charge": 0}, "method": {"name": "r²SCAN+rVV10 supercell, relaxed in a fixed cell", "program": "dft", "known_error": "It wasn't checked against measurement; in our tests larger cells changed it by up to 0.52 eV, and may change it by more where the two atoms aren't neighbours or leave their sites."}, "notes": ["Two nearby atoms of unlike elements, from among S and Se, were exchanged in a supercell of 60 atoms that repeats every 11.2 Å, and all atoms were relaxed in the fixed cell.", "Only the neutral defect was calculated, though in a crystal with a gap a charged one may cost less.", "An element's sites are numbered in the order in which the structure lists them.", "The remaining notes are on the crystal's structure and ground state.", "The gap in r²SCAN+rVV10 is typically 20 to 30% too narrow, by our tests."], "values": {"energy_to_exchange_two_nearby_atoms_eV": -0.01}, "structure": {"cell": {"a": 11.173, "b": 5.597, "c": 5.618, "beta": 119.97}, "sites": [["Si", "4b", 0, 0.2472, 0], ["Se", "2a", 0.3722, 0, 0.6461], ["S", "2a", 0.1181, 0, 0.9115], ["S", "2a", 0.6164, 0, 0.3186], ["S", "2a", 0.8865, 0, 0.1012]], "relaxed_in": "r²SCAN+rVV10", "starting_structure": "a calculated one from the Open Quantum Materials Database"}, "ground_state": {"method": "r²SCAN+rVV10", "program": "dft", "energy_above_hull_meV_per_atom": 13, "magnetic_order": "none"}, "notes_on_the_results": {"notes": ["The cheapest pair is S2–Se (3.76 Å), whose exchange takes −0.01 eV. Since that is below zero, the crystal is lower with some atoms exchanged than in this order.", "The mean distance to the atoms that were nearest to each site goes from 2.14 to 2.28 Å with Se on S2's site (2 Si) and from 2.27 to 2.14 Å with S on Se's site (2 Si).", "The crystal's gap in r²SCAN+rVV10 is 2.79 eV, and the swap leaves no level deep in it, and no free electrons or holes.", "A learned potential (PET-OMat) gave DFT its first guesses, and found no other low minimum by pushing the atoms around this pair, leaving aside any in which it goes back. Also relaxed: S3–Se (3.74 Å), at the same energy; S3–Se (4.21 Å), at the same energy; S2–Se (3.38 Å), 0.01 eV higher; S1–Se (3.81 Å), 0.01 eV higher; S1–Se (3.68 Å), 0.01 eV higher; S1–Se (3.66 Å), 0.02 eV higher. The relaxation kept any symmetry that the pair has, which may be all that stops its atoms from going back."]}, "run_times": {"this_property": ["The learned potential PET-OMat, relaxations of a supercell with an antisite pair (60 atoms, 7 defect positions): 44 s on 16 vCPUs (AMD EPYC).", "r²SCAN+rVV10 relaxation in a fixed cell, 8 runs (60 atoms, 5 k-points): from 19 s to 36 s (both of those: 4 steps) on 16 vCPUs, summing to 3.4 min.", "r²SCAN+rVV10 single point, 21 runs (60 atoms): from 13 s (12 k-points) to 63 s (5 k-points, spin-polarised) on 16 vCPUs, summing to 9.6 min.", "r²SCAN+rVV10 single point, 2 runs (6 atoms): 9 s (50 k-points) and 13 s (120 k-points) on 4 vCPUs (Intel Xeon).", "Together these used 3.7 vCPU-hours.", "Its runs, timed or not, include those on the perfect crystal."]}}